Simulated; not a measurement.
{"formula": "Ba2EuUO6", "space_group": "P2_1/c", "property": "Bader charges", "method": {"name": "r²SCAN, with Bader's analysis of the density", "program": "our DFT code", "known_error": "In our tests on over 100 crystals, our DFT code's and VASP's mean charges of an element differed by 0.01 e in the median, and by about 0.3 e at most, in perchlorates, where our DFT code's match a calculation with all the electrons."}, "notes": ["A Bader charge is not an oxidation state: in a salt it's usually smaller, and in an alloy it also counts how the atoms share the space.", "Our own script averages the atoms' charges, and gives any maximum of the density on a bond between two like atoms of a non-metal or metalloid to those atoms.", "Electrons between the atoms, as in an electride, count as an atom's unless the density has a maximum there.", "The values leave out spin–orbit coupling.", "The remaining notes are on the crystal's structure and ground state.", "r²SCAN can make the volume of a compound of divalent Eu 5% too small. It also binds trivalent Eu too weakly, by about 0.6 eV for each Eu atom beyond its usual error, in our test against measurement.", "A partly filled 5f shell has several states in r²SCAN, and a calculation can end in one that is up to 0.1 eV per atom above the lowest, with another gap and another ranking of the magnetic orders.", "The ground state's moments on uranium are the spins alone, without the orbital moments that spin–orbit coupling brings. The real moments on uranium, and their order, may be quite different, or they may vanish.", "r²SCAN can give a metal moments that are too large, or that the real one lacks, and can choose the wrong order."], "caution": "The crystal's structure or ground state is in some doubt; see the notes after the results.", "values": {"mean_charges_e": {"Ba": 1.57, "Eu": 1.92, "U": 2.81, "O": -1.31}, "mean_basin_volumes_Å3": {"Ba": 24.2, "Eu": 15.8, "U": 14.7, "O": 15.2}}, "structure": {"cell": {"a": 6.232, "b": 6.218, "c": 10.74, "beta": 125.25}, "sites": [["Ba", "4e", 0.2566, 0.024, 0.75], ["Eu", "2a", 0, 0, 0], ["U", "2d", 0.5, 0, 0.5], ["O", "4e", 0.1857, 0.0205, 0.2638], ["O", "4e", 0.2752, 0.7086, 0.0398], ["O", "4e", 0.3376, 0.2329, 0.0448]], "relaxed_in": "r²SCAN", "starting_structure": "a guess, made by putting other elements into another crystal's structure, and relaxing or resizing it with learned potentials"}, "ground_state": {"method": "r²SCAN", "program": "our DFT code", "energy_above_hull_meV_per_atom": 0, "magnetic_order": "ferromagnetic", "kind_of_order_is_decided_in_this_method": false}, "notes_on_the_results": {"notes": ["The remaining notes are on the crystal's structure and ground state.", "Learned potentials relaxed some other structures of this formula and put them higher, and DFT didn't calculate them, so one may still be lower.", "Its Eu has a moment of about 6 μB, which marks it as trivalent, or nearly so. The real trivalent ion has no moment in its ground state, since its orbital moment, which is left out here, cancels its spin. r²SCAN also puts its one empty majority-spin 4f level at or just above the Fermi level, which closes any real gap or makes it far too narrow.", "The magnetic order is undecided, since the lowest states are too close to rank with confidence.", "r²SCAN puts europium's filled 4f states too high, which often closes a gap, and then makes its magnetic order unreliable. In that functional the crystal's electrons nearly fill whole bands, so the real one may well be a semiconductor. r²SCAN puts the filled 5f levels of uranium too high and the empty ones too low, which can close a gap, and then makes its magnetic order unreliable. Such salts are usually insulators, so the real crystal may well have a gap."]}, "run_times": {"this_property": ["Our DFT code, r²SCAN single point with Bader charges (20 atoms, 256 k-points, spin-polarised): 7.3 min on 16 vCPUs (Intel Xeon)."]}}